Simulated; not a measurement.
{"formula": "CaCrTi(PO4)3", "space_group": "R3c", "property": "Bader charges", "method": {"name": "r²SCAN+U (U = 1 eV on Cr and 1.4 eV on Ti), with Bader's analysis of the density", "program": "our DFT code", "known_error": "In our tests on over 100 crystals, our DFT code's and VASP's mean charges of an element differed by 0.01 e in the median, and by about 0.3 e at most, in perchlorates, where our DFT code's match a calculation with all the electrons."}, "notes": ["Sites are numbered by element in the order of the structure's list, and are given only where an element's atoms differ by 0.05 e or more.", "A Bader charge is not an oxidation state: in a salt it's usually smaller, and in an alloy it also counts how the atoms share the space.", "Our own script averages the atoms' charges, and gives any maximum of the density on a bond between two like atoms of a non-metal or metalloid to those atoms.", "The remaining notes are on the crystal's structure and ground state.", "In our tests on oxides, the gap in r²SCAN with a U missed measured ones by 0.5 eV on average, and was about as often too wide as too narrow.", "r²SCAN+U can choose the wrong magnetic order, or give one to a crystal that really has none."], "values": {"mean_charges_e": {"Ca": 1.69, "Cr": 2.03, "Ti": 2.5, "P": 3.91, "O": -1.5}, "charges_of_unlike_sites_e": {"O1": -1.51, "O2": -1.51, "O3": -1.45, "O4": -1.52}, "mean_basin_volumes_Å3": {"Ca": 13.2, "Cr": 7.5, "Ti": 6.8, "P": 2.8, "O": 15.8}}, "structure": {"cell": {"a": 8.529, "c": 21.72}, "sites": [["Ca", "6a", 0, 0, 0.0003], ["Cr", "6a", 0, 0, 0.1437], ["Ti", "6a", 0, 0, 0.352], ["P", "18b", 0.0007, 0.2894, 0.2477], ["O", "18b", 0.017, 0.2014, 0.1898], ["O", "18b", 0.0289, 0.1894, 0.9145], ["O", "18b", 0.1523, 0.4719, 0.9733], ["O", "18b", 0.166, 0.4801, 0.2501]], "relaxed_in": "r²SCAN+U (U = 1 eV on Cr and 1.4 eV on Ti)", "starting_structure": "a calculated one from the Materials Project"}, "ground_state": {"method": "r²SCAN+U", "program": "our DFT code", "energy_above_hull_meV_per_atom": 0, "magnetic_order": "antiferromagnetic"}, "run_times": {"this_property": ["Our DFT code, r²SCAN+U single point with Bader charges (36 atoms, 108 k-points, spin-polarised): 2.0 min on 16 vCPUs (AMD EPYC)."]}}